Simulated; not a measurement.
{"formula": "Tl3LaY2S6", "space_group": "C2/m", "property": "effective masses", "method": {"name": "r²SCAN+rVV10 without spin–orbit coupling or phonons, as the bare bands' conductivity masses, averaged over each edge's carriers at 300 K", "program": "The DFT code and BoltzTraP2 26.3.1", "known_error": "In our tests against HSE06 with spin–orbit coupling, r²SCAN's mean masses were 8% off for the electrons of 12 semiconductors and 13% off for the holes of nine, which were mostly too light."}, "notes": ["A carrier's mass is the harmonic mean over directions.", "The distance to the next band is the least at one k-point, among the states within 0.1 eV of the edge.", "Spin–orbit coupling on its heavy atoms can change the masses markedly.", "Coordinates of k are in the reciprocal axes of the conventional cell.", "The remaining notes are on the crystal's structure and ground state.", "The gap in r²SCAN+rVV10 is typically 20 to 30% too narrow, by our tests.", "With spin–orbit coupling a gap in r²SCAN+rVV10 is usually too narrow, so it needn't be nearer the real one than the gap without."], "structure": {"cell": {"a": 7.073, "b": 12.24, "c": 7.788, "beta": 107.58}, "sites": [["Tl", "2a", 0, 0, 0], ["Tl", "4g", 0, 0.3352, 0], ["La", "2d", 0, 0.5, 0.5], ["Y", "4h", 0, 0.1666, 0.5], ["S", "4i", 0.2205, 0, 0.7006], ["S", "8j", 0.2413, 0.3266, 0.7039]], "relaxed_in": "r²SCAN+rVV10", "starting_structure": "a calculated one from the Alexandria database"}, "values": {"electron_mass_mₑ": 1.2, "electron_masses_by_direction_mₑ": {"at 3° from the normal to the ab plane": 1.0, "at 3° from a": 1.2, "along b": 1.3}, "electron_density_of_states_mass_mₑ": 3.0, "effective_density_of_conduction_states_at_300_K_per_cm3": 1.3e+20, "conduction_bottom_at": "near k = (0.09, 1, −0.02)", "distance_to_the_next_conduction_band_eV": 0.02, "hole_mass_mₑ": 0.39, "hole_masses_by_direction_mₑ": {"normal to the ab plane": 0.23, "along a": 0.6, "along b": 0.6}, "hole_density_of_states_mass_mₑ": 0.42, "effective_density_of_valence_states_at_300_K_per_cm3": 6.9e+18, "valence_top_at": "zone-boundary point k = (0, 0, 0.5)", "distance_to_the_next_valence_band_eV": 1.05}, "ground_state": {"method": "r²SCAN+rVV10", "program": "dft", "energy_above_hull_meV_per_atom": 10, "magnetic_order": "none"}, "run_times": {"this_property": ["r²SCAN+rVV10 single point with band energies, 6 runs (12 atoms, 30 k-points): from 5 s (bands at 55 k-points) to 27 s (bands at 272 k-points) on 16 vCPUs, summing to 1.8 min.", "r²SCAN+rVV10 single point with band energies (12 atoms, 30 k-points, bands at 1 k-point): 12 s on 4 vCPUs (Intel Xeon).", "BoltzTraP2, band interpolation and Boltzmann transport (12 atoms, 5 bands, 710 irreducible k-points): 26 s on 4 vCPUs (AMD EPYC).", "Together these used 31 vCPU-minutes."]}}